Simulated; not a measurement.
{"property": "adsorption energy", "adsorbate": "Hacac", "adsorbate_name": "acetylacetone (enol)", "adsorbate_formula": "C5H8O2", "surface": "TiN(111), with a full layer of O in the places of the next N", "series": ["Adsorption of the β-diketones on TiN(111), with a full layer of O in the places of the next N, changing the end groups", "Adsorption of Hacac on TiN(111), changing how the surface is ended"], "definition": "The energy of the slab with one adsorbate, less those of the relaxed clean slab and the free adsorbate, so that a negative one means binding. It has no zero-point, thermal or spin–orbit term.", "method": "Plane-wave PAW DFT, with a dipole correction and Gaussian smearing of 0.2 eV, extrapolated to none. r²SCAN+rVV10 relaxed the slabs at a cutoff of 570 eV with a shifted 2×2 mesh, and their energies are single points with a shifted 3×3 mesh. rev-vdW-DF2 and vdW-DF2 each relaxed the lowest structure and its references again, with no search of its own (so a looser form may be lower in it) and with the slab scaled to its own lattice, at 510 eV (570 for vdW-DF2). The free adsorbate is in a box, at Γ with 0.01 eV of smearing, relaxed from a conformer that the learned potential OrbMol chose. The DFT code's cutoffs are the middle of a smooth edge, and its single points have its search for lower electronic states. The slab's runs have no spin.", "slab": "The slab was cut from the bulk crystal, with 7 atomic layers, of which 4 are Ti. The lowest 3 are held at the bulk's places. A held layer of O covers its back. Its cell has 48 Ti, 36 N and 24 O, and one adsorbate on one side, which is 1.08 per nm².", "search": "The learned potential PET-MAD with D3 and another learned potential proposed poses from 240 starts and 48 further moves. DFT took a few steps in 10 trials, and went on to relax 6. The search was for the whole molecule, and didn't look for its reactions, whose products may lie much lower. Starts were put in contact, so a barrier may lie between the gas and a structure here.", "known_errors": "This sort of face wasn't checked against measurements. On others r²SCAN+rVV10 mostly bound small adsorbates too strongly, with mean errors of 23% for atoms, radicals and CO on bare metals, 31% for other molecules there and 41% on bare conducting compounds. Against the RPA on its own structures, on Cu, Ru, Mo and TiN, r²SCAN+rVV10 bound molecules more strongly by 0.42 eV on average (44%, in 38 cases), and atoms and radicals by 0.45 eV (12%, in 17). rev-vdW-DF2 did so by 21% and 13%. In 70 random cases, two searches that were at least as thorough as this one differed by over 0.05 eV in five (by up to 1.2 eV, or about 50%), and in a sixth only one of them found a minimum with the molecule whole. So a lower structure is missed in a few per cent or more. In 25 cases, 1.3 to 2 times the area moved the energy by 0.02 eV on average (1%), and 0.19 at most. On ten metallic faces two more held layers moved CO's and O's energies by 0.06 eV on average (2%), and by 0.13 at most.", "notes": ["The full, ordered layer is an idealised ending."], "adsorption_energy_eV": {"r²SCAN+rVV10": -1.08, "rev-vdW-DF2": -0.91, "vdW-DF2": -1.56}, "agreement": "The 3 functionals agree on the sign. They span 0.65 eV, or 60% of r²SCAN+rVV10's value.", "lower_product_from_another_start": {"about": "So in r²SCAN+rVV10 the whole adsorbate is at best metastable. The barrier to this wasn't calculated and may be high, and other products may lie lower.", "binding": "It is split into C5H7O2 (bonded to the surface's Ti) and H (bonded to the surface's O). Within the adsorbate 1 O–H bond opened. Within the slab 3 Ti–N bonds opened.", "energy_from_the_same_zero_eV": {"r²SCAN+rVV10": -1.61, "rev-vdW-DF2": -1.35, "vdW-DF2": -2.09}}, "in_r²SCAN+rVV10": {"geometry": {"about": "A bond here is a distance within 0.4 Å of the sum of two covalent radii, or 0.3 Å with H.", "binding": "1 of its O is bonded to 1 Ti of the surface. It donates 1 hydrogen bond. Within the slab 3 Ti–N bonds opened.", "bonds_to_the_surface": {"adsorbate O (which had bonds to 1 C) to surface Ti (which had 3 N and 3 O among its neighbours)": {"ang": [1.91], "bond_index_ICOBI": [0.64]}}, "hydrogen_bonds_ang": [{"adsorbate O–H···O": 1.77}], "height_of_its_lowest_O_over_the_outermost_O_ang": 2.22, "its_most_changed_bonds_free_and_adsorbed_ang": {"C–O": [[1.254, 1.295], [1.312, 1.302]], "O–H": [[1.036, 0.999]], "C–C": [[1.426, 1.393], [1.376, 1.395], [1.501, 1.49], [1.486, 1.48]]}, "largest_move_in_the_slab_but_for_H_ang": {"Ti": 1.59}, "shortest_distance_to_its_periodic_images_ang": 4.58}, "parts_of_the_energy_eV": {"straining_the_slab": 1.64, "straining_the_adsorbate": 1.16, "between_its_periodic_images_without_the_slab": -0.05, "joining_the_two_in_those_shapes": -3.83}, "rVV10's_term_within_the_whole_eV": -0.37, "bader_charges_e": {"net_on_the_adsorbate's_atoms": 0.14, "at_its_closest_bonds_before_and_after": {"adsorbate O (which had bonds to 1 C)": [-1.2, -1.22], "surface Ti (which had 3 N and 3 O among its neighbours)": [2.09, 2.24]}}, "dipole_of_the_free_adsorbate_debye": 3.12, "work_function_clean_and_covered_eV": [5.64, 3.36], "d_band_centre_of_the_clean_site_from_the_fermi_level_eV": {"Ti": 0.69}, "other_relaxed_structures": [{"binding": "1 of its O is bonded to 1 Ti of the surface. It donates 1 hydrogen bond. Within the slab 3 Ti–N bonds opened.", "closest_bonds": ["adsorbate O (which had bonds to 1 C) to surface Ti (which had 3 N and 3 O among its neighbours), 1.91 Å"], "energy_from_the_same_zero_eV": -1.05}, {"binding": "1 of its O is bonded to 1 Ti of the surface. Within the adsorbate 1 O–H bond opened and 1 O–H bond formed. Within the slab 3 Ti–N bonds opened.", "closest_bonds": ["adsorbate O (which had bonds to 1 C and 1 H) to surface Ti (which had 3 N and 3 O among its neighbours), 1.96 Å"], "energy_from_the_same_zero_eV": -1.03}, {"binding": "1 of its O is bonded to 1 Ti of the surface. Within the adsorbate 1 O–H bond opened and 1 O–H bond formed. Within the slab 3 Ti–N bonds opened.", "closest_bonds": ["adsorbate O (which had bonds to 1 C and 1 H) to surface Ti (which had 3 N and 3 O among its neighbours), 1.96 Å"], "energy_from_the_same_zero_eV": -1.0}, {"binding": "No atom of it is within bonding distance of the surface, and it has no ordinary hydrogen bond.", "energy_from_the_same_zero_eV": -0.63}], "structure": {"about": "In Å, from the slab's nearest atom, with z along the outward normal.", "cell_ang": [[10.347, 0.0, 0.0], [-5.174, 8.961, 0.0], [0.0, 0.0, 30.0]], "adsorbate": ["C 3.21 4.76 3.44", "C 2.21 3.72 3.04", "O 1.14 4.17 2.46", "C 2.48 2.37 3.23", "C 1.77 1.28 2.73", "C 2.31 -0.09 2.81", "O 0.59 1.46 2.20", "H 2.70 5.59 3.93", "H 3.67 5.15 2.53", "H 3.99 4.35 4.08", "H 3.42 2.14 3.71", "H 1.69 -0.68 3.49", "H 2.25 -0.58 1.83", "H 3.34 -0.11 3.15", "H 0.33 0.72 1.58"], "nearest_atoms_of_the_slab": ["O 0.00 0.00 0.00", "Ti 0.86 4.45 0.60", "O 2.57 -1.49 -0.06", "O -0.02 2.98 0.01", "O 2.59 4.46 0.05", "O 2.57 1.48 -0.05", "Ti 0.88 1.52 -1.12", "O 5.17 5.96 -0.06", "Ti 3.45 0.00 -0.97", "O -0.02 5.97 0.11", "Ti 0.86 -1.51 -1.01", "Ti -1.73 -0.02 -0.94", "O -2.60 1.48 -0.07", "O 5.16 0.00 -0.06", "O 2.58 7.46 -0.05", "O 5.17 2.97 -0.07", "Ti 3.41 5.97 -1.09", "N 1.74 6.01 -2.28", "N -0.93 4.47 -2.29", "N 1.75 2.93 -2.29"]}}, "as_the_other_functionals_relaxed_it": {"rev-vdW-DF2": {"lattice_longer_by_percent": 0.1, "bond_from_its_O_to_Ti_ang": 1.92}, "vdW-DF2": {"lattice_longer_by_percent": 2.5, "bond_from_its_O_to_Ti_ang": 1.95}}, "orbital_levels_from_the_vacuum_eV": {"about": "An empty level within 1.2 eV of the vacuum is left out.", "r²SCAN+rVV10": {"free_adsorbate": {"highest_filled": -6.14, "lowest_empty": -2.11}}}, "runs_below": "They are those on the slab with its adsorbate, and any that ran out of memory. The references' had like inputs, and are left out with their warnings. The first steps were stopped after six on purpose, which the DFT code can call a failure.", "run_times": ["relaxations with a learned potential, and not DFT (123 atoms): 33 s on one shared H100.", "search for poses with the learned potential PET-MAD-S 1.6.0 and D3 (123 atoms): 1,809 s on 16 vCPUs (AMD EPYC).", "r²SCAN+rVV10 first steps from several poses in the DFT code, 3 runs (123 atoms): 470 to 1,086 s each on 8 vCPUs (AMD EPYC).", "r²SCAN+rVV10 relaxation, 6 runs (123 atoms): 111 to 632 s each on 8 vCPUs (AMD EPYC).", "run in the DFT code that needed more memory, 2 runs: 512 to 558 s each on 8 vCPUs (AMD EPYC).", "r²SCAN+rVV10 single point (123 atoms): 482 s on 16 vCPUs (AMD EPYC).", "r²SCAN+rVV10 single point, 5 runs (123 atoms): 496 to 578 s each on 8 vCPUs (AMD EPYC).", "rev-vdW-DF2 relaxation, 2 runs (123 atoms): 448 to 856 s each on 8 vCPUs (AMD EPYC).", "rev-vdW-DF2 single point, 2 runs (123 atoms): 160 to 201 s each on 8 vCPUs (AMD EPYC).", "vdW-DF2 relaxation, 2 runs (123 atoms): 478 to 1,561 s each on 8 vCPUs (AMD EPYC).", "vdW-DF2 single point, 2 runs (123 atoms): 194 to 208 s each on 8 vCPUs (AMD EPYC)."]}